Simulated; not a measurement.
{"formula": "La3BiTe6", "space_group": "Cmc2_1", "property": "orbital make-up of the electronic states", "method": {"name": "r²SCAN+rVV10, with Löwdin's projections of the states", "program": "our DFT code", "known_error": "In our tests on 61 crystals, our DFT code and VASP agreed within 0.05 eV on a centre and 1 point on a share nine times in ten, but another choice of orbitals often changes a share by 10 to 60% of itself, and typically moves a centre by 0.1 eV, or by 0.3 for an early metal's d and 0.7 for a metal's p."}, "notes": ["Our DFT code projects the states on free atoms' orbitals, made orthogonal by Löwdin's method, and our own script averages over energy, so counts and shares are approximate.", "A shell's centre is the mean energy of the middle 80% of its filled states, over all its element's atoms, and its marks are the means around their 10% and 90% points. Its count includes its share of the bonds, so a formally empty shell has one too.", "Energies are from the valence-band top, and states are counted down to −12 eV, or −17 for La 5d, Bi 6s, Bi 6p, Te 5s and Te 5p. A shell may have gaps between its marks, so its centre is a mean and needn't be a level. Weight in a distant band can pull a mark far out, and the centre too.", "The shares of the highest filled and the lowest empty state are means over any states that are degenerate with them. Those within 0.3 eV can differ, since a flatter band nearby can outweigh that state.", "The rest of the states lies in shells that aren't named, such as most elements' outer s, or in no orbital, as between the atoms. Most metals' empty p shells aren't projected on, so their neighbours' counts and shares take in part of that weight.", "The d shell of La is wide enough to take in part of the neighbours' states, so its weight in the filled states can be too high.", "The f shell of La is empty in the free atom, so its count is mixed in from other states, and its weight in the filled states depends much on the projection.", "r²SCAN puts the empty f levels of La too low, so their share of the lowest empty states can be too high.", "These states are calculated without spin–orbit coupling, which would split Bi 6p and Te 5p, and could mix or swap the make-up of the band edges.", "The remaining notes are on the crystal's structure and ground state.", "The ground state's band edges weren't searched for again with spin–orbit coupling, so its gap with that may be too wide. The ground state's two gaps alone don't show whether spin–orbit coupling has inverted the bands.", "Without spin–orbit coupling, the gap in r²SCAN+rVV10 of a compound of Pb, Bi or Po can be far wider than the real one, as it is in PbTe and Bi₂Te₃.", "With spin–orbit coupling a gap in r²SCAN+rVV10 is usually too narrow, unless the bands are inverted, so it needn't be nearer the real one than the gap without."], "structure": {"cell": {"a": 12.348, "b": 15.447, "c": 7.78}, "sites": [["La", "4a", 0, 0.094, 0], ["La", "8b", 0.182, 0.4009, 0.1134], ["Bi", "4a", 0, 0.3233, 0.6282], ["Te", "4a", 0, 0.2648, 0.2577], ["Te", "4a", 0, 0.4946, 0.8697], ["Te", "8b", 0.1655, 0.0367, 0.3034], ["Te", "8b", 0.1703, 0.2362, 0.8277]], "relaxed_in": "r²SCAN+rVV10", "starting_structure": "a calculated one from the Alexandria database"}, "values": {"filled_shells": {"La 5d": {"electrons_per_atom": 1.9, "centre_eV": null, "lower_mark_eV": null, "upper_mark_eV": -0.8}, "La 4f": {"electrons_per_atom": 0.2, "centre_eV": -1.14, "lower_mark_eV": -3.6, "upper_mark_eV": -0.3}, "Bi 6s": {"electrons_per_atom": 1.9, "centre_eV": -10.96, "lower_mark_eV": -12.4, "upper_mark_eV": -5.1}, "Bi 6p": {"electrons_per_atom": 2.6, "centre_eV": null, "lower_mark_eV": null, "upper_mark_eV": -1.5}, "Te 5s": {"electrons_per_atom": 1.7, "centre_eV": -10.28, "lower_mark_eV": -11.3, "upper_mark_eV": -9.1}, "Te 5p": {"electrons_per_atom": 4.5, "centre_eV": -1.88, "lower_mark_eV": -3.5, "upper_mark_eV": -0.5}}, "shares_within_0.3_eV_of_the_valence_band_top_percent": {"Te 5p": 83, "La 5d": 7, "La 4f": 5, "Bi 6s": 1, "Bi 6p": 1, "the rest": 2}, "shares_within_0.3_eV_of_the_conduction_band_bottom_percent": {"Bi 6p": 36, "La 5d": 30, "Te 5p": 21, "La 4f": 5, "Te 5s": 2, "Bi 6s": 1, "the rest": 5}, "shares_of_the_highest_filled_state_percent": {"Te 5p": 86, "La 4f": 7, "La 5d": 4, "the rest": 2}, "shares_of_the_lowest_empty_state_percent": {"Bi 6p": 37, "La 5d": 37, "Te 5p": 16, "La 4f": 3, "Te 5s": 2, "Bi 6s": 2, "the rest": 4}}, "ground_state": {"method": "r²SCAN+rVV10", "program": "our DFT code", "energy_above_hull_meV_per_atom": 87, "magnetic_order": "none"}, "notes_on_the_results": {"notes": ["Part of La 5d lies far down, among the s bands, which pull its lower mark down to −8.8 eV, and can pull its centre too, which comes out at −2.51 eV, so neither is given as a value.", "Part of Bi 6p lies far down, among the s bands, which pull its lower mark down to −8.4 eV, and can pull its centre too, which comes out at −3.45 eV, so neither is given as a value."]}, "run_times": {"this_property": ["Our DFT code, r²SCAN+rVV10 single point with density of states (20 atoms, 36 k-points, 252-point k-mesh for the density of states): 2.1 min on 16 vCPUs (AMD EPYC)."]}}